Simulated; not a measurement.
{"formula": "Rb4Pr3NpS8", "space_group": "R-3m", "property": "refractive index and optical absorption", "method": {"name": "r²SCAN+rVV10 by independent particles, moved to HSE06's gap, without excitons, local fields, phonons or spin–orbit coupling", "program": "our DFT code", "known_error": "We have no test on magnets or with 4f electrons held in the core, and in our tests on 54 other crystals with direct gaps over 1.2 eV, it missed the refractive index measured below the gap by 3% on average."}, "notes": ["Spin–orbit coupling, which is left out, splits a partly filled f shell, and may change the gap and this spectrum markedly.", "The onsets share the error of HSE06's gap. We have no test on such magnets, and in our tests on four magnetic dioxides of actinides HSE06 missed the measured gap by 0.3 eV on average.", "The remaining notes are on the crystal's structure and ground state.", "Pr is calculated as trivalent, with its 4f electrons held in the core, so their moment and levels are left out. Its PAW file is pslibrary's, regenerated with an added f projector that was set by agreement with VASP.", "A partly filled 5f shell has several states in r²SCAN, and a calculation can end in one that is up to 0.1 eV per atom above the lowest, with another gap and another ranking of the magnetic orders.", "The ground state's moments on neptunium are the spins alone, without the orbital moments that spin–orbit coupling brings. The real moments on neptunium, and their order, may be quite different, or they may vanish.", "r²SCAN puts the filled 5f levels of neptunium too high and the empty ones too low, so the real gap may be much wider than r²SCAN's.", "With spin–orbit coupling a gap in r²SCAN+rVV10 is usually too narrow, so it needn't be nearer the real one than the gap without.", "The ground state's values with spin–orbit coupling are our DFT code's without it, plus the changes that VASP finds in r²SCAN, since our DFT code can't add it with our PAW files that hold 4f electrons in the core.", "r²SCAN+rVV10 can choose the wrong magnetic order, or give one to a crystal that really has none."], "caution": "Some of these results are doubtful; see the notes after them.", "values": {"refractive_index_at_long_wavelengths": 2.19, "electronic_permittivity": 4.78, "refractive_index_at_589_nm": 2.39, "refractive_index_at_589_nm_by_polarisation": {"across c": 2.51, "along c": 2.15}, "birefringence_at_long_wavelengths": 0.184, "birefringence_at_589_nm": 0.366, "abbe_number": null, "onset_of_direct_absorption_at_1_per_μm_eV": 1.9, "onset_above_band_gap_eV": 0.07, "onset_of_direct_absorption_at_10_per_μm_eV": 4.06, "direct_absorption_at_589_nm_per_μm": 2.8, "efficiency_of_an_ideal_solar_cell_0.5_μm_thick_by_direct_absorption_percent": 23.4}, "structure": {"cell": {"a": 8.431, "c": 22.87}, "sites": [["Rb", "3a", 0, 0, 0], ["Rb", "9e", 0.5, 0, 0], ["Pr", "9d", 0.5, 0, 0.5], ["Np", "3b", 0, 0, 0.5], ["S", "6c", 0, 0, 0.2342], ["S", "18h", 0.1648, 0.8352, 0.5665]], "relaxed_in": "r²SCAN+rVV10", "starting_structure": "a calculated one from the Alexandria database"}, "ground_state": {"method": "r²SCAN+rVV10", "program": "our DFT code", "energy_above_hull_meV_per_atom": 0, "magnetic_order_without_4f_moments": "ferromagnetic", "kind_of_order_is_decided_in_this_method": false}, "notes_on_the_results": {"notes": ["Every transition is moved up by 0.94 eV, which makes the least direct gap 1.84 eV, as in HSE06. That is also its band gap. The calculated cell is nearly 4 copies of a smaller one, whose bands it folds together, so the least direct gap here may be an indirect gap of that smaller cell.", "The transition across r²SCAN+rVV10's least direct gap, at Γ in this cell's folded zone, is weak: its Kane energy 2|p|²/m is 0.35 eV, as a mean over polarisations (0.52 across c and 0.00 along c). That is summed over the 2 transitions within about 0.03 eV of the lowest. The first transition at that point whose mean Kane energy is 1 eV or more lies 1.28 eV higher.", "Some polarisation reaches 1 per μm at 1.88 eV, and at 3.83 eV all of them do, a spread of 1.95 eV. By axis, it is first reached at 1.88 eV across c and 3.83 eV along c.", "Up to 9 eV, the mean ε₂, smoothed by 0.1 eV, has peaks of 1.1 at 2.8 eV, 4.7 at 5.0 eV and 7.3 at 7.4 eV.", "Light of 589 nm lies above the direct gap, so the index there is the real part of a complex one, which we haven't tested and which can change fast with the wavelength. The mean index doesn't rise from 656 nm to 486, where it is 2.39 and 2.31, so it has no Abbe number.", "The mean indices, the absorption, its onsets and the efficiency are from n and k averaged over the three principal polarisations, whose permittivities are the eigenvalues of the complex tensor. The electronic permittivity is the mean of those eigenvalues in the static limit, and so needn't be the mean index squared. At 589 nm the three polarisations have indices of 2.15, 2.51 and 2.51, and coefficients 4πk/λ of 0.02, 4.3 and 4.3 per μm. Where the polarisations differ much, a real film or powder can be far from their mean, depending on its grains' size and orientation.", "Sunlight (AM1.5G) offers 18.7 mA/cm² above the band gap of 1.84 eV, of which a film 500 nm thick on a mirror, with no reflection at its front, absorbs 16.6. With only the radiative loss of a perfect absorber with that gap, a film's efficiency would be 23.4%. That is as uncertain as the absorption near the edge.", "The shift exceeds the gap that it corrects, so the strength of the absorption near the edge is uncertain. Where that absorption is strong, the index is uncertain too, even at long wavelengths. In a magnet one shift for all transitions is crude, and those within an ion's own shell, which colour many such crystals, are missing. With Np, spin–orbit coupling could lower the edge by anything from almost nothing to about 1.2 eV, and no value from this spectrum is corrected for that. If p, d or f levels of Np form a band edge, spin–orbit coupling mixes them, which can brighten a weak or forbidden transition, though not one that parity forbids, and can shrink the spread between polarisations. The 4f electrons of Pr are held in the core, so every transition from or to them is missing, and the real crystal can absorb light below these onsets. r²SCAN+rVV10 misplaces the f levels of Np, so the transitions from or to them are unreliable.", "The remaining notes are on the crystal's structure and ground state.", "The magnetic order is undecided, since the lowest states are too close to rank with confidence.", "The gap depends on the order: in r²SCAN+rVV10 and on the same k-points, another state, with opposed spins and no net moment, has a gap that is 0.08 eV wider.", "The ground state's band edges weren't searched for again with spin–orbit coupling, so its gap with that may be too wide."]}, "run_times": {"this_property": ["Our DFT code, HSE06 single point with band energies, 2 runs (16 atoms, 16 k-points, bands at 2 k-points, spin-polarised): 1.9 to 2.0 min each on 16 vCPUs (AMD EPYC).", "Our DFT code, PBEsol+U single point, 2 runs (16 atoms, 9 k-points, spin-polarised): 8 to 48 s each on 4 vCPUs (AMD EPYC).", "Our DFT code, PBEsol+U search for the lowest filling of the orbitals (16 atoms, 9 k-points, spin-polarised, light settings): 16 s on 4 vCPUs (AMD EPYC).", "Our DFT code, r²SCAN+rVV10 single point with independent-particle optics, 2 runs (16 atoms, 98 k-points, spin-polarised): 34 s (1 k-point for the optics, 53 empty bands) and 3.4 min (110 empty bands, k·p interpolation between the k-points) on 16 vCPUs (AMD EPYC).", "Together these used 2.2 vCPU-hours."]}}